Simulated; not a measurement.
{"material": "amorphous SiO₂/largely crystalline HfO₂ with an oxide layer of 50% Na and 50% Ti", "family": "dipole layers between amorphous silica and largely crystalline hafnia", "design": {"dopant": "Ti", "codopant": "Na", "share": 50}, "added_cations_1e14_per_cm2": {"Na": 3.63, "Ti": 3.63}, "method": "Learned potentials made this structure. NEP89 quenched the two films, and PET-MAD relaxed them, and then, with every mass set to 25 u, melted the middle of the stack at 5000 K, held it at 3200 K for 4.5 ps, cooled it to 1400 K in 9 ps and then to 100 K, and relaxed it. r²SCAN at 500 eV (PAW, Γ point, dipole correction) then relaxed it for up to 12 steps, towards 0.12 eV/Å. Atoms tagged 0 stayed where the potentials put them, and those tagged 2 moved as one body. The undoped stacks' and crystalline oxides' values were calculated beforehand in the DFT code, with the same PAW files. A threshold shift is the vacuum step of a blank, which is the same stack with a layer of HfO₂, less this stack's.", "check_against_measurements": "This method missed its check: for six elements, differences between mean shifts were 0.32 V off, where 0.25 was allowed and predicting no change gives 0.44. That supports a large change's direction, and not its size. The other quantities are unchecked. No measured shift was compared for Na. Measured with Ti alone, in other stacks: about +0.25 V for 1 nm of its oxide (Maeng et al., Applied Physics Letters 96, 082905, 2010).", "limits": "There is no silicon channel, gate metal or fixed charge, and the layer was put at the interface by hand. The potentials have no explicit long-range electrostatics. PET-MAD's energies favour large dipoles more than r²SCAN's do, so it probably exaggerates differences between layers. The slab's free faces can set its gap. The melt's height is fixed by an assumed volume for each oxide, which the added thickness mostly repeats.", "note": "This is one small glass. Its step scatters from glass to glass by 0.6 to 1.2 V, depending on the layer, so only the mean of many is a prediction. A state's shares are as the DFT code divides it among the atoms, and another division would give other shares.", "zero_of_the_shifts": "The blank only adds HfO₂ to HfO₂, which should shift nothing, yet its vacuum step lies 0.26 ± 0.05 V from that of the stack with no layer, for an unknown cause. So the zero of these shifts is unsure by about that much, and those from the blank were mostly more negative than the measured ones.", "threshold_shift_of_all_cells_V": {"mean": -0.97, "standard_error": 0.075, "cells": 127, "mean_from_the_stack_with_no_layer": -0.704}, "r2SCAN": {"vacuum_step_hafnia_less_silica_eV": -0.247, "slab_gap_eV": 3.557, "highest_filled_state_shares": {"O": 0.95, "Si": 0.0, "Hf": 0.04, "Na": 0.0, "Ti": 0.0}, "lowest_empty_state_shares": {"O": 0.2, "Si": 0.0, "Hf": 0.03, "Na": 0.0, "Ti": 0.76}, "threshold_shift_V": -1.273, "largest_force_left_eV_per_angstrom": 0.098, "dopants": {"Na": {"effective_coordination_number": 5.03, "oxygen_bond_angstrom": 2.499, "share_of_its_oxygens_on_Si": 0.45, "share_of_its_oxygens_on_Hf": 0.55}, "Ti": {"effective_coordination_number": 4.47, "oxygen_bond_angstrom": 1.859, "share_of_its_oxygens_on_Si": 0.38, "share_of_its_oxygens_on_Hf": 0.56}}, "Si_O_Si_bridges": 43, "oxygens_on_one_Si": 11, "O_O_bonds": 0}, "structure_from_the_learned_potentials": {"cell_angstrom": [10.5, 10.5, 29.0], "elements": "O Si O Si O O O Si O O Si Si O O Si Si O Si O Si O O O O O O Si O O Si Si O Si O O O O O O O O O Si O Si Si Si Si O O O O O O O O Si Si O O O O Si Si O O Si O O O O Si O O Hf O Hf O O O O O O O Hf Hf O Hf O O O O O O O O O O O Hf O Hf O O O Hf Hf O Hf O Hf O O O O Hf O O O O O Hf Hf Hf O Hf O Hf O O O O O Hf Hf O Hf Hf Hf O Hf O Hf O O O O Na O Na Ti O O O O Na Na O Ti O Ti Ti", "tags": "100110101110011100010110001110011100100000011001011110001000101100111110121121111111111222122111222222212111222122212121222111112221211222211122111111111111111111", "positions_angstrom": [[5.671, 0.291, 12.015], [8.084, 5.656, 6.772], [2.458, 1.23, 7.968], [10.098, 9.312, 12.803], [4.166, 6.335, 10.128], [4.621, 7.228, 5.677], [1.429, 0.63, 10.481], [8.967, 0.831, 7.356], [5.128, 6.42, 14.753], [3.598, 6.057, 12.623], [1.34, 2.128, 11.157], [7.81, 8.662, 6.973], [7.625, 8.585, 8.606], [8.266, 6.924, 10.861], [3.366, 7.014, 11.38], [6.793, 9.372, 9.714], [8.011, 5.58, 8.4], [2.859, 3.557, 5.939], [8.404, 7.239, 6.445], [9.564, 3.543, 14.754], [5.014, 1.647, 7.414], [7.508, 5.884, 13.266], [7.707, 2.332, 11.852], [6.356, 9.006, 6.341], [0.539, 3.223, 8.136], [4.599, 8.04, 8.14], [6.749, 1.212, 11.186], [8.98, 4.491, 10.573], [8.88, 4.823, 15.484], [5.016, 5.669, 6.091], [3.93, 6.607, 8.566], [6.018, 8.496, 10.756], [1.226, 7.366, 9.406], [9.97, 9.652, 11.199], [9.648, 1.973, 6.407], [4.716, 5.544, 7.669], [1.132, 9.282, 13.325], [10.43, 6.488, 9.124], [6.643, 5.344, 6.007], [5.637, 10.237, 8.93], [2.336, 6.854, 8.324], [2.965, 3.714, 7.55], [6.07, 1.26, 8.561], [2.903, 1.177, 14.869], [3.628, 5.988, 14.27], [10.417, 3.417, 6.618], [4.815, 8.59, 6.611], [7.93, 7.204, 12.478], [9.85, 0.458, 8.65], [7.653, 0.066, 10.433], [6.716, 8.327, 12.971], [8.701, 2.259, 15.266], [1.804, 7.118, 10.902], [3.967, 4.629, 5.344], [7.546, 1.38, 7.914], [0.984, 8.976, 9.216], [5.368, 9.116, 12.217], [3.644, 0.997, 6.826], [3.87, 9.921, 6.396], [9.304, 4.615, 6.387], [1.958, 2.413, 12.59], [1.226, 3.705, 5.635], [8.93, 5.904, 9.747], [9.041, 3.288, 11.672], [8.76, 9.914, 6.568], [3.258, 1.998, 5.579], [0.183, 10.233, 9.874], [3.83, 8.564, 11.623], [5.97, 2.04, 9.978], [9.453, 3.777, 13.14], [6.344, 9.938, 18.614], [2.073, 2.758, 8.502], [10.434, 2.536, 17.948], [3.229, 9.045, 21.834], [7.008, 5.748, 15.265], [8.441, 7.75, 19.995], [1.476, 7.931, 22.12], [1.554, 7.662, 19.961], [8.678, 0.021, 19.322], [3.288, 7.568, 18.026], [10.227, 8.028, 18.091], [8.428, 2.449, 20.008], [4.948, 2.191, 19.957], [1.476, 5.132, 19.868], [3.103, 1.216, 19.495], [3.256, 6.223, 19.523], [8.925, 10.045, 16.64], [10.227, 0.018, 23.223], [8.476, 4.116, 23.649], [4.975, 4.115, 23.656], [2.599, 7.175, 14.743], [8.478, 1.31, 23.598], [1.479, 9.37, 23.646], [4.947, 7.648, 19.984], [4.856, 8.939, 16.378], [0.657, 3.309, 15.072], [10.226, 9.046, 21.833], [8.475, 9.368, 23.649], [4.976, 6.558, 23.599], [3.228, 5.265, 23.225], [10.224, 1.268, 21.638], [3.229, 0.015, 23.225], [1.474, 6.56, 23.592], [6.402, 2.223, 17.835], [1.473, 1.311, 23.595], [10.172, 1.386, 19.486], [10.259, 6.354, 19.39], [1.745, 9.348, 16.322], [6.727, 0.016, 23.225], [3.229, 3.796, 21.834], [8.475, 2.68, 22.123], [6.674, 7.521, 18.042], [6.723, 3.797, 21.835], [3.228, 1.269, 21.643], [4.977, 9.367, 23.652], [1.456, 3.866, 18.273], [6.721, 6.519, 21.643], [9.33, 7.88, 13.019], [6.724, 9.047, 21.833], [1.516, 2.503, 20.001], [10.226, 6.518, 21.638], [8.475, 7.931, 22.122], [6.725, 5.265, 23.227], [1.696, 8.891, 18.237], [5.185, 5.049, 19.57], [8.286, 8.906, 18.2], [3.254, 4.412, 14.611], [2.625, 9.234, 14.614], [1.479, 4.118, 23.648], [3.228, 6.519, 21.641], [4.98, 1.31, 23.601], [3.262, 2.377, 17.877], [8.478, 6.557, 23.593], [4.973, 3.71, 18.073], [6.851, 6.274, 19.589], [10.228, 3.794, 21.834], [4.977, 7.929, 22.124], [1.478, 2.68, 22.121], [10.228, 5.266, 23.222], [8.5, 5.281, 19.274], [6.852, 1.232, 19.465], [3.672, 9.988, 18.679], [4.976, 2.679, 22.125], [6.725, 1.271, 21.641], [0.276, 5.351, 17.694], [7.432, 7.635, 15.601], [6.716, 10.414, 15.068], [3.348, 9.946, 9.74], [6.15, 4.7, 16.798], [0.269, 6.5, 15.745], [4.968, 8.634, 18.264], [2.238, 2.98, 10.077], [1.249, 0.074, 19.231], [4.613, 9.236, 13.772], [9.303, 10.433, 13.655], [4.802, 0.861, 16.338], [8.452, 3.678, 17.586], [10.247, 2.357, 11.112], [6.032, 8.705, 15.012], [3.229, 4.876, 17.944], [2.299, 2.765, 14.363], [8.459, 0.442, 15.188]]}, "structure_after_r2SCAN": {"cell_angstrom": [10.5, 10.5, 29.0], "elements": "O Si O Si O O O Si O O Si Si O O Si Si O Si O Si O O O O O O Si O O Si Si O Si O O O O O O O O O Si O Si Si Si Si O O O O O O O O Si Si O O O O Si Si O O Si O O O O Si O O Hf O Hf O O O O O O O Hf Hf O Hf O O O O O O O O O O O Hf O Hf O O O Hf Hf O Hf O Hf O O O O Hf O O O O O Hf Hf Hf O Hf O Hf O O O O O Hf Hf O Hf Hf Hf O Hf O Hf O O O O Na O Na Ti O O O O Na Na O Ti O Ti Ti", "tags": "100110101110011100010110001110011100100000011001011110001000101100111110121121111111111222122111222222212111222122212121222111112221211222211122111111111111111111", "positions_angstrom": [[5.705, 0.286, 12.017], [8.084, 5.656, 6.772], [2.458, 1.23, 7.968], [10.219, 9.35, 12.789], [4.183, 6.356, 10.125], [4.621, 7.228, 5.677], [1.476, 0.647, 10.434], [8.967, 0.831, 7.356], [5.287, 6.191, 14.681], [3.616, 5.963, 12.598], [1.386, 2.135, 11.133], [7.81, 8.662, 6.973], [7.625, 8.585, 8.606], [8.329, 6.979, 10.823], [3.394, 6.988, 11.408], [6.79, 9.367, 9.714], [8.011, 5.58, 8.4], [2.859, 3.557, 5.939], [8.404, 7.239, 6.445], [9.72, 3.609, 14.71], [5.014, 1.647, 7.414], [7.672, 5.9, 13.199], [7.754, 2.333, 11.821], [6.356, 9.006, 6.341], [0.539, 3.223, 8.136], [4.599, 8.04, 8.14], [6.776, 1.212, 11.183], [8.995, 4.504, 10.562], [9.151, 4.943, 15.427], [5.016, 5.669, 6.091], [3.93, 6.607, 8.566], [6.0, 8.491, 10.747], [1.231, 7.369, 9.412], [10.022, 9.706, 11.2], [9.648, 1.973, 6.407], [4.716, 5.544, 7.669], [1.251, 9.278, 13.306], [10.43, 6.488, 9.124], [6.643, 5.344, 6.007], [5.637, 10.237, 8.93], [2.336, 6.854, 8.324], [2.965, 3.714, 7.55], [6.07, 1.26, 8.561], [3.042, 1.123, 14.794], [3.756, 5.917, 14.245], [10.417, 3.417, 6.618], [4.815, 8.59, 6.611], [8.057, 7.244, 12.451], [9.85, 0.458, 8.65], [7.662, 0.054, 10.424], [6.86, 8.376, 12.928], [8.852, 2.367, 15.304], [1.839, 7.143, 10.903], [3.967, 4.629, 5.344], [7.546, 1.38, 7.914], [0.984, 8.976, 9.216], [5.454, 9.1, 12.248], [3.644, 0.997, 6.826], [3.87, 9.921, 6.396], [9.304, 4.615, 6.387], [2.051, 2.362, 12.548], [1.226, 3.705, 5.635], [8.943, 5.912, 9.738], [9.084, 3.294, 11.646], [8.76, 9.914, 6.568], [3.258, 1.998, 5.579], [0.214, 10.253, 9.858], [3.88, 8.518, 11.764], [5.981, 2.034, 9.979], [9.521, 3.773, 13.103], [6.843, 10.144, 18.82], [2.073, 2.758, 8.502], [10.958, 2.786, 18.006], [3.75, 9.276, 21.923], [7.206, 5.805, 15.208], [8.946, 7.986, 20.098], [1.998, 8.162, 22.208], [2.07, 7.907, 20.038], [9.218, 0.321, 19.283], [3.814, 7.776, 18.128], [10.716, 8.282, 18.203], [8.952, 2.697, 20.098], [5.452, 2.438, 20.042], [1.97, 5.378, 19.957], [3.601, 1.43, 19.577], [3.781, 6.446, 19.62], [9.167, 10.068, 16.569], [10.749, 0.249, 23.311], [8.997, 4.347, 23.737], [5.496, 4.346, 23.745], [2.813, 7.177, 14.728], [9.0, 1.541, 23.686], [2.0, 9.601, 23.735], [5.472, 7.875, 20.072], [5.362, 9.122, 16.502], [0.791, 3.259, 14.97], [10.748, 9.277, 21.922], [8.997, 9.599, 23.737], [5.498, 6.79, 23.688], [3.75, 5.496, 23.313], [10.745, 1.5, 21.727], [3.75, 0.246, 23.314], [1.995, 6.791, 23.68], [6.911, 2.423, 17.931], [1.994, 1.542, 23.684], [10.7, 1.663, 19.563], [10.765, 6.602, 19.477], [2.144, 9.374, 16.349], [7.248, 0.247, 23.314], [3.751, 4.027, 21.922], [8.996, 2.911, 22.211], [7.2, 7.759, 18.11], [7.244, 4.028, 21.924], [3.75, 1.5, 21.731], [5.499, 9.598, 23.741], [1.963, 4.126, 18.367], [7.243, 6.75, 21.732], [9.451, 7.926, 12.99], [7.246, 9.278, 21.921], [2.04, 2.748, 20.081], [10.748, 6.749, 21.727], [8.997, 8.162, 22.211], [7.247, 5.496, 23.315], [2.218, 9.101, 18.314], [5.711, 5.284, 19.656], [8.786, 9.138, 18.32], [3.322, 4.365, 14.618], [2.79, 9.255, 14.553], [2.001, 4.349, 23.737], [3.749, 6.75, 21.73], [5.502, 1.541, 23.69], [3.771, 2.562, 17.944], [8.999, 6.788, 23.681], [5.462, 3.891, 18.202], [7.365, 6.512, 19.676], [10.749, 4.025, 21.922], [5.498, 8.16, 22.212], [2.0, 2.911, 22.21], [10.749, 5.497, 23.31], [9.011, 5.529, 19.346], [7.378, 1.476, 19.559], [4.16, 10.207, 18.74], [5.497, 2.91, 22.214], [7.247, 1.502, 21.73], [0.785, 5.604, 17.768], [7.605, 7.687, 15.478], [6.947, 10.626, 14.965], [3.404, 9.914, 9.847], [6.568, 4.87, 16.879], [0.576, 6.664, 15.81], [5.5, 8.858, 18.377], [2.268, 3.013, 10.064], [1.758, 0.328, 19.245], [4.795, 9.239, 13.847], [9.486, 10.52, 13.628], [5.023, 1.039, 16.359], [8.926, 3.918, 17.641], [10.297, 2.378, 11.073], [6.33, 8.908, 15.019], [3.741, 5.084, 18.061], [2.421, 2.72, 14.316], [8.697, 0.553, 15.176]]}, "run_times": ["melt and quench of 2 cells with the learned potential PET-MAD, 64 runs (162 atoms): 1,758 to 5,861 s each on 4 vCPUs (AMD EPYC, Intel Xeon).", "r²SCAN relaxation, 127 runs (162 atoms): 90 to 885 s each on 16 vCPUs (AMD EPYC, Intel Xeon).", "HSE06 single point, 4 runs (162 atoms): 445 to 780 s each on 16 vCPUs (AMD EPYC, Intel Xeon)."]}